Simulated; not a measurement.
{"formula": "CoZn7", "space_group": "Fm-3m", "property": "optical response and colour of a metal", "method": {"name": "r²SCAN", "program": "dft", "known_error": "In our tests on 21 metals, its reflectance near 633 nm missed the measured one by 4 percentage points in the median, but by 19 to 28 in copper, TiN and AuAl₂, and in an earlier test by 38 in VN."}, "notes": ["The spectrum is that of independent particles, without local fields or spin–orbit coupling. The free electrons' damping isn't calculated, but taken as 0.1 eV. The transitions between bands are smeared by 0.1 eV, and their lifetimes, which would smooth peaks and dips, are left out.", "A reflectance is a flat surface's at normal incidence, and the colour is that of its mirror reflection in daylight. They and ε are means over polarisations. The film is free-standing and has that mean ε, and the sunlight is AM1.5G. The sphere is far smaller than the wavelength, and a value for a range is a mean over photon energy. The dip is the lowest clear local minimum from 390 to 750 nm, and its place is only rough.", "These are the figures of the magnetic order that is given, and can change much with that order. The plasma energy and colour can be far off if the moments are false.", "The lowest plasmon is taken as the first energy at which ε₁ rises through zero with an ε₂ under 2, or under 5 if that zero is sharp. The strongest peak of energy loss can lie far higher. Over 8 eV ε₁ often grazes zero, so the plasmon can be many eV wide, and another zero could have counted. Its energy hasn't been tested against measurement.", "The remaining notes are on the crystal's structure and ground state.", "r²SCAN puts the magnetic metals Cr, Fe and Co too low in energy beside many of their compounds, so one that has been made can seem unstable, most of all where that element is among its competing phases.", "r²SCAN can give a metal moments that are too large, or that the real one lacks, and can choose the wrong order."], "structure": {"cell": {"a": 7.517}, "sites": [["Co", "4a", 0, 0, 0], ["Zn", "4b", 0.5, 0.5, 0.5], ["Zn", "24d", 0, 0.25, 0.25]], "relaxed_in": "r²SCAN", "starting_structure": "a calculated one from the Alexandria database"}, "values": {"unscreened_plasma_energy_of_free_electrons_eV": 6.58, "lowest_plasmon_eV": 12.86, "interband_onset_eV": null, "reflectance_percent": {"450 nm": 62, "550 nm": 68, "633 nm": 66, "650 nm": 66}, "permittivity_at_633_nm": {"ε1": -7.3, "ε2": 36}, "dip_in_reflectance": {"wavelength_nm": 440, "reflectance_percent": 62}, "interband_ε2": {"0.5 eV": 42, "0.75 eV": 37, "1 eV": 36, "1.25 eV": 33, "1.5 eV": 35, "2 eV": 35, "3 eV": 24, "5 eV": 4.9}, "plasmonic_quality_−ε1/ε2_at_633_nm": 0.2, "colour_CIELAB": {"L*": 86, "a*": -2, "b*": 3, "C*": 4}, "sunlight_absorbed_by_an_opaque_piece_percent": 31, "daylight_through_a_10_nm_film_percent": 12, "absorption_of_a_small_sphere_in_water_um2_per_um3": {"400 to 700 nm": 9.6, "700 to 1350 nm": 3.8}, "mean_interband_ε2_from_800_to_2500_nm": 35}, "ground_state": {"method": "r²SCAN", "program": "dft", "energy_above_hull_meV_per_atom": 74, "magnetic_order": "ferromagnetic"}, "notes_on_the_results": {"notes": ["With the transitions between bands, the lowest plasmon lies at 12.86 eV, where the mean ε₁ rises through zero and ε₂, with the free electrons' part, is 0.91.", "The mean ε₂ of the transitions between bands is already over 1 at 0.3 eV, the lowest energy that is looked at, so no onset is given. A clear window, in which it stays under 1 just above the plasmon, is looked for only where the plasmon lies under 5 eV.", "The absorption of a small sphere of it in water has no strong, clear peak between 0.5 and 5 eV, but rises to 61 μm² per μm³ by 5 eV. The sphere's plasmon needs ε₁ near −3.5 and a small ε₂."]}, "run_times": {"this_property": ["r²SCAN single point with independent-particle optics (8 atoms, 1,024 k-points, 92 bands, k·p interpolation between the k-points, spin-polarised): 76 s on 4 vCPUs (AMD EPYC)."]}}